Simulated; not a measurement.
{"formula": "Na2IrO3", "space_group": "C2/m", "property": "the electronic and static permittivities, Born charges and optical vibrations at Γ", "method": {"name": "the dielectric response, starting from the crystal as relaxed in HSEsol", "program": "Our DFT code and perhaps", "as_run": ["Our DFT code calculated the response to a field and the vibrations at Γ by perturbation theory in HSEsol, for the relaxed crystal, in its magnetic order and averaged over that order's domains. The force constants come from a coarser k-mesh than usual, on which soft polar vibrations come out too soft."], "in_general": "Perturbation theory gives the electronic permittivity and, except in most magnets, the Born charges. Where it can't take the ground state's functional, another stands in. Harmonic vibrations give the ions' part. Against measurements, r²SCAN's electronic permittivity was typically 5% off (HSE06's 2%), at worst 31% high or 66% low, and the top frequency 3%. Across 120 crystals, r²SCAN's static permittivity was typically 4% off below 20, and 21% above. Our DFT code gives the electrons' response and force constants. A repeat uses VASP. Our own scripts take slopes where runs give only forces or Berry phases, impose symmetry and sum rules, find the modes, and apply Gonze and Lee's formulas."}, "notes": ["Our DFT code calculated the response to a field and the vibrations at Γ by perturbation theory in HSEsol, for the relaxed crystal, in its magnetic order and averaged over that order's domains. The force constants come from a coarser k-mesh than usual, on which soft polar vibrations come out too soft."], "caution": "Some of these results are doubtful; see the notes after them.", "values": {"electronic_permittivity": null, "static_permittivity": null, "refractive_index": null, "birefringence": null, "lowest_optical_vibration_at_Γ_in_cm⁻¹": null, "highest_vibration_at_Γ_without_the_longitudinal_shift_in_cm⁻¹": null, "highest_vibration_at_Γ_with_the_longitudinal_shift_in_cm⁻¹": null}, "structure": {"cell": {"a": 5.411, "b": 9.32, "c": 5.529, "beta": 109.35}, "sites": [["Na", "2a", 0, 0, 0], ["Na", "2d", 0, 0.5, 0.5], ["Na", "4g", 0, 0.3408, 0], ["Ir", "4h", 0, 0.1677, 0.5], ["O", "4i", 0.2036, 0, 0.7053], ["O", "8j", 0.2482, 0.1846, 0.2959]], "relaxed_in": "HSEsol", "starting_structure": "a calculated one from the Materials Project"}, "notes_on_the_results": {"notes": ["This tool's values are printed only as calculated, and are too unsure to count as results. The response to a field didn't converge with the k-points of our usual mesh, and a run on a finer one gave no result.", "Electronic permittivity ε∞, with the ions held: 6.26 along b, and from 3.27 to 7.26 in the plane of a and c, with a mean of 5.59. Well below the gap and above the vibrations, the mean gives a refractive index of 2.365, and the birefringence is 0.887.", "Born charges in e, as means over directions: Na1 +1.21 (principal values +0.85, +1.26 and +1.52), Na2 +0.96 (principal values +0.50, +1.16 and +1.22), Na3 +1.16 (principal values +0.88, +1.09 and +1.52), Ir +3.31 (principal values +1.58, +4.09 and +4.27), O1 −1.91 (principal values −3.09, −1.82 and −0.83), O2 −1.82 (principal values −2.92, −1.74 and −0.81).", "Static permittivity, with the ions free and the cell held: 11.5 along b, and from 7.82 to 13.2 in the plane of a and c, with a mean of 10.8. Of the 5.25 that the ions add to the mean, 0.86 comes from the vibration at 125 cm⁻¹ (kinetic energy 88% Na and 10% Ir), 0.81 from that at 157 cm⁻¹ (79% Na and 11% Ir) and 0.66 from that at 482 cm⁻¹ (90% O). The polar vibrations' mean frequency, weighted by what each adds and taken over inverse squares, is 202 cm⁻¹.", "Optical vibrations at Γ, without the longitudinal shift, run from 125 to 601 cm⁻¹, and number 33. The lowest one's kinetic energy is 88% Na and 10% Ir, and the highest one's 100% O. With the field that a long polar wave brings, the highest frequency in any direction is 634 cm⁻¹, and that vibration's kinetic energy is 88% O and 10% Ir."], "on_the_method": {"caveats": ["This tool's values are printed only as calculated, and are too unsure to count as results."]}}, "run_times": {"this_calculation": ["Our DFT code, HSEsol DFPT Γ-point phonons with their ground state (24 atoms, 18 k-points, spin-polarised): 2.2 h on 32 vCPUs (AMD EPYC).", "Our DFT code, HSEsol single point (24 atoms, 32 k-points, spin-polarised): 4.4 min on 16 vCPUs (AMD EPYC).", "Our DFT code, HSEsol DFPT permittivity and Born charges with their ground state (24 atoms, 32 k-points, spin-polarised): 71 min on 32 vCPUs (Intel Xeon).", "Our DFT code, HSEsol DFPT permittivity and Born charges with their ground state, unfinished (24 atoms, 140 k-points, spin-polarised): 20 h on 32 vCPUs (Intel Xeon).", "Together these used 748 vCPU-hours."]}}